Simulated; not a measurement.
{"formula": "RhPtZnAl", "space_group": "F-43m", "property": "optical response and colour of a metal", "method": {"name": "r²SCAN", "program": "dft", "known_error": "In our tests on 21 metals, its reflectance near 633 nm missed the measured one by 4 percentage points in the median, but by 19 to 28 in copper, TiN and AuAl₂, and in an earlier test by 38 in VN."}, "notes": ["The spectrum is that of independent particles, without local fields or spin–orbit coupling. The free electrons' damping isn't calculated, but taken as 0.1 eV. The transitions between bands are smeared by 0.1 eV, and their lifetimes, which would smooth peaks and dips, are left out.", "A reflectance is a flat surface's at normal incidence, and the colour is that of its mirror reflection in daylight. They and ε are means over polarisations. The film is free-standing and has that mean ε, and the sunlight is AM1.5G. The sphere is far smaller than the wavelength, and a value for a range is a mean over photon energy. The dip is the lowest clear local minimum from 390 to 750 nm, and its place is only rough.", "The lowest plasmon is taken as the first energy at which ε₁ rises through zero with an ε₂ under 2, or under 5 if that zero is sharp. The strongest peak of energy loss can lie far higher. Over 8 eV ε₁ often grazes zero, so the plasmon can be many eV wide, and another zero could have counted. Its energy hasn't been tested against measurement."], "values": {"unscreened_plasma_energy_of_free_electrons_eV": 5.73, "lowest_plasmon_eV": 19.75, "interband_onset_eV": null, "reflectance_percent": {"450 nm": 42, "550 nm": 45, "633 nm": 52, "650 nm": 52}, "permittivity_at_633_nm": {"ε1": -1.9, "ε2": 15}, "dip_in_reflectance": {"wavelength_nm": 420, "reflectance_percent": 36}, "interband_ε2": {"0.5 eV": 28, "0.75 eV": 25, "1 eV": 20, "1.25 eV": 17, "1.5 eV": 16, "2 eV": 15, "3 eV": 8.9, "5 eV": 5.6}, "plasmonic_quality_−ε1/ε2_at_633_nm": 0.13, "colour_CIELAB": {"L*": 74, "a*": 3, "b*": 6, "C*": 7}, "sunlight_absorbed_by_an_opaque_piece_percent": 43, "daylight_through_a_10_nm_film_percent": 34, "absorption_of_a_small_sphere_in_water_um2_per_um3": {"400 to 700 nm": 20, "700 to 1350 nm": 7.3}, "mean_interband_ε2_from_800_to_2500_nm": 21}, "structure": {"cell": {"a": 6.022}, "sites": [["Rh", "4a", 0, 0, 0], ["Pt", "4b", 0.5, 0.5, 0.5], ["Zn", "4c", 0.25, 0.25, 0.25], ["Al", "4d", 0.75, 0.75, 0.75]], "relaxed_in": "r²SCAN", "starting_structure": "a calculated one from the Alexandria database"}, "ground_state": {"method": "r²SCAN", "program": "dft", "energy_above_hull_meV_per_atom": 41, "magnetic_order": "none"}, "notes_on_the_results": {"notes": ["The mean ε₁ first rises through zero at 2.29 eV, but with an ε₂ of 11 that is too damped to count as a plasmon. The lowest zero that is sharp, or has little loss, is the plasmon at 19.75 eV.", "Up to 8 eV, the mean ε₂ of the transitions between bands has local peaks of 29 at 0.6 eV, 12 at 3.3 eV and 8.5 at 6.1 eV. It is already over 1 at 0.3 eV, the lowest energy that is looked at, so no onset is given. A clear window, in which it stays under 1 just above the plasmon, is looked for only where the plasmon lies under 5 eV.", "Between 0.5 and 5 eV, a small sphere of it in water absorbs with its most prominent peak at 4.73 eV, where its cross-section for each volume is 60 μm² per μm³ and ε is 0.22 + 6.3i. The sphere's plasmon needs ε₁ near −3.5 and a small ε₂."]}, "run_times": {"this_property": ["r²SCAN single point with independent-particle optics (4 atoms, 10×10×10 k-mesh, 54 bands, k·p interpolation between the k-points): 41 s on 4 vCPUs (Intel Xeon)."]}}